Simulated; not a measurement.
{"formula": "Nb6Sn5", "space_group": "Immm", "property": "electric field gradients and quadrupole couplings", "method": {"name": "r²SCAN", "program": "dft", "known_error": "In our tests on 74 crystals, 83 quadrupole couplings of various elements lay typically 10% from the measured ones, and within 25% four times in five, though small ones can be far off."}, "notes": ["The gradients are for atoms at rest. Vzz is the tensor's principal value of largest size. A coupling is the size of eQVzz/h, for the isotope's tabulated quadrupole moment Q (Stone, IAEA, INDC(NDS)-0833, 2021). A site's number counts its element's sites in the structure's order.", "Spin–orbit coupling is left out, which can move the gradients at and beside Sn. In our tests it moved some heavy elements' by next to nothing, and Bi's in Bi₂Se₃ by over half."], "caution": "Some of these results are doubtful; see the notes after them.", "values": {"sites": {"Nb1": {"Vzz_1e21_V_per_m2": 9.84, "asymmetry": 0.04, "Vzz_axis": "along c", "isotope": "93Nb", "quadrupole_coupling_size_MHz": 76.2, "highest_NQR_line_MHz": 12.7}, "Nb2": {"Vzz_1e21_V_per_m2": 4.45, "asymmetry": 0.38, "Vzz_axis": "along a", "isotope": "93Nb", "quadrupole_coupling_size_MHz": 34.4, "highest_NQR_line_MHz": 5.67}, "Nb3": {"Vzz_1e21_V_per_m2": 9.96, "asymmetry": 0.2, "Vzz_axis": "at 60° to its shortest bond (to Sn)", "isotope": "93Nb", "quadrupole_coupling_size_MHz": 77.0, "highest_NQR_line_MHz": 12.8}, "Nb4": {"Vzz_1e21_V_per_m2": -10.3, "asymmetry": 0.05, "Vzz_axis": "towards a neighbouring Nb", "isotope": "93Nb", "quadrupole_coupling_size_MHz": 80.0, "highest_NQR_line_MHz": 13.3}, "Sn1": {"Vzz_1e21_V_per_m2": 12.2, "asymmetry": 0.33}, "Sn2": {"Vzz_1e21_V_per_m2": 22.9, "asymmetry": 0.51}, "Sn3": {"Vzz_1e21_V_per_m2": -19.4, "asymmetry": 0.8}, "Sn4": {"Vzz_1e21_V_per_m2": 22.3, "asymmetry": 0.54}}}, "structure": {"cell": {"a": 5.66, "b": 9.265, "c": 16.882}, "sites": [["Nb", "4e", 0.2404, 0, 0], ["Nb", "4i", 0, 0, 0.3456], ["Nb", "8k", 0.25, 0.25, 0.25], ["Nb", "8l", 0, 0.2709, 0.0841], ["Sn", "4f", 0.2556, 0.5, 0], ["Sn", "4i", 0, 0, 0.1675], ["Sn", "4j", 0.5, 0, 0.2949], ["Sn", "8l", 0, 0.307, 0.396]], "relaxed_in": "r²SCAN", "starting_structure": "a calculated one from the Materials Project"}, "ground_state": {"method": "r²SCAN", "program": "dft", "energy_above_hull_meV_per_atom": 0, "magnetic_order": "none"}, "notes_on_the_results": {"notes": ["By Löwdin's projections, Nb1's d orbitals hold 4.38 electrons, and dxy + dx²−y² − (dxz + dyz)/2 − dz² is +0.24, with z along the axis of Vzz; Nb3's d orbitals hold 4.43 electrons, and dxy + dx²−y² − (dxz + dyz)/2 − dz² is +0.18, with z along the axis of Vzz; Nb4's d orbitals hold 4.39 electrons, and dxy + dx²−y² − (dxz + dyz)/2 − dz² is −0.18, with z along the axis of Vzz. These counts move charge from anions to cations, so they compare only between sites with like neighbours, and to about 0.03 electron. A positive imbalance makes Vzz more positive, but uneven p orbitals, which aren't counted, often outweigh it.", "At Sn1, Sn2, Sn3 and Sn4, a coarser mesh of k-points may change the gradient by up to a quarter, or by 0.04 × 10²¹ V/m² where it is small.", "Where the asymmetry is near 1, Vzz's sign and axis say little."]}, "run_times": {"this_property": ["r²SCAN single point with electric field gradients, 2 runs (22 atoms): 14 s (243 k-points) and 23 s (480 k-points) on 16 vCPUs (AMD EPYC).", "r²SCAN single point (22 atoms, 243 k-points): 22 s on 16 vCPUs (AMD EPYC).", "Together these used 16 vCPU-minutes."]}}